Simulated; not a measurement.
{"property": "core-level binding energies and their shifts (XPS)", "surface": "bare rutile TiO₂(110)", "species": "What this step leaves on the surface.", "step": "Dissociative adsorption, on bare rutile TiO₂(110): Hf(NMe₂)₄ dissociates at its bond to NMe₂", "equation": "Hf(NMe₂)₄ → Hf(NMe₂)₃* + NMe₂*", "notation": "A star marks what is bound to the surface. NMe₂ is dimethylamido.", "molecules": ["Hf(NMe₂)₄, tetrakis(dimethylamido)hafnium (TDMAH)"], "structure_from": "r²SCAN+rVV10 in our DFT code relaxed it, after a search with a learned potential. In that functional the step's energy is -4.23 eV, where a negative one is downhill. That doesn't show that the step occurs, and the product may have lower forms.", "series": ["Core levels after a step on several surfaces: Hf(NMe₂)₄ dissociates at its bond to NMe₂, changing the surface", "Core levels after a step on bare rutile TiO₂(110): M(NMe₂)₄ dissociates at its bond to NMe₂, changing the central atom M", "Core levels after a step on bare rutile TiO₂(110): HfL₄ dissociates at its bond to L, changing the ligand L"], "slab": "The slab was cut from the bulk crystal, with 3 trilayers, of which the lowest is held. Its back has split water, which stands in for the crystal below. Here its cell has 78 O, 36 Ti, 36 H, Hf, 8 C and 4 N in all, on 1.15 nm², which makes 0.87 of the added species per nm². Binding on this face swings with the number of layers. On the bare slab, split water is bound about 0.1 eV (8%) more strongly than the mean for six and seven layers, and NH₃ within 2% of it. The slab's highest filled level lies in its lower half, about 0.3 eV inside the upper half's gap.", "definition": "A binding energy is the energy that takes one electron out of that atom's core shell, with the other electrons relaxed and the nuclei held, as in the main line of an X-ray photoelectron spectrum (XPS). It counts from the clean face's vacuum level, with the substrate's own lines held where they are on the clean face, as spectra are aligned in practice. A measured spectrum counts from the sample's Fermi level, and so lies several eV lower, so it's the distances between the lines here, the substrate's included, that compare with one. A shift is this line less the other, so that a positive one is a higher binding energy. Its initial-state part is the change in the depth of the shell's Kohn–Sham level without a hole, and its final-state part is the rest, which is negative where the hole is better screened. Satellites, multiplets and vibrations are left out.", "method": "Plane-wave PAW DFT in VASP 6.6.1, in r²SCAN, HSE06 and PBEsol, all on that one structure, with a cutoff of 450 eV, real-space projectors, Gaussian smearing of 0.05 eV, a shifted 2×2 mesh, and the Coulomb kernel cut off across the vacuum. The PAW files are O, Ti_sv, H, Hf_sv_GW, C and N_GW. Each energy is the difference of two self-consistent total energies, with and without the hole (ΔSCF). The hole is spherical and has no spin, and the rest of the core is frozen. The runs have no spin. The electron leaves the slab. Our own classical correction turns the thin slab, with a hole in every cell, into a thick solid with one hole. It treats the hole as a charge in a layered dielectric (after Komsa and Pasquarello, Phys. Rev. Lett. 110, 095505, 2013), whose permittivity is the slab's own answer to a field in r²SCAN. With a hole the bands' fillings are held, with few or no empty bands, so VASP's warnings of too few bands and of their order are expected. The energy is minimised until a step gains under 3 meV, or for at most 16 steps (twice, if those still gain over 30), in PBEsol from the ground state's orbitals, and then in each other functional from the last one's. That aims at the state which grows out of the ground state, though where the hole pulls an empty level down, electrons can drift into it. HSE06 took one point of that mesh, plus r²SCAN's change from there to the whole mesh. Charges are Bader's, from critic2, and count the hole's own. They're only a rough guide to a shift, since a hole makes its atom's basin swell, and the border between two atoms of one element moves easily. So a species' gain of Bader electrons overstates what the hole draws from the slab, most of all where its atom is bonded to the surface. A bond here is a distance within about 0.4 Å of the sum of two covalent radii.", "scale": "The calculation gives only differences, so each functional is made to match one measured line of each element, which no shift depends on: Hf 4f7/2 at 14.2 eV from the Fermi level in hafnium (as given by the X-Ray Data Booklet), with HSE06 made to match r²SCAN on HfCl4 gas instead; N 1s at 405.52 eV in NH3 gas (as given by Jana and Herbert, 2023); C 1s at 290.84 eV in CH4 gas (as given by Wang and Chong, 2025); Ti 2p3/2 at 453.8 eV from the Fermi level in titanium (as given by the X-Ray Data Booklet), with HSE06 made to match r²SCAN on TiCl4 gas instead; O 1s at 539.9 eV in H2O gas (as given by Ozaki et al., 2016). ", "known_errors": "Our lab check was on OH, water and small molecules on oxides, half of them on TiO₂. r²SCAN missed 14 measured shifts between two lines of one element in one sample by 0.30 eV on average, or 11% of their mean size (HSE06 by 0.31 eV and PBEsol by 0.29 eV), and by 1.1 at most, and had the right sign in 14 of the 14 of 0.2 eV or more. It missed 4 distances between lines of unlike elements by 0.34 eV on average, or 0.16% (HSE06 by 0.26 eV and PBEsol by 0.53 eV), and by 0.5 at most. That met our own marks. It had no case like this one, with such a species on this sort of substrate, so these values' errors may be larger. A transition metal's own line in a compound is less sure: r²SCAN missed 6 measured shifts of Ti, Cr, Fe and Co between gases by 0.45 eV on average, or 18% (HSE06 by 0.30 eV). The scale of Hf and Ti is set in a metallic crystal, and carries over to other materials less well. On such scales r²SCAN's binding energies of gases were off from measurements by -0.1 to +0.1 eV for Sn, -1.2 to -0.3 eV for Ti, -1.1 to -0.3 eV for Cr, +0.3 to +0.4 eV for Fe and +0.2 to +0.9 eV for Co (at most 0.3%), and no other element was tested. A distance between such a line and another element's has that error too, and shifts between like compounds should be surer. On the molecules by which we chose the PAW files, r²SCAN's shifts differed on average from those of all-electron PySCF, whose whole core relaxes, by 0.04 eV for Hf (2%; 3 molecules; 0.25 eV in the final-state part alone), 0.04 eV for N (1%; 8 molecules; 0.02 eV in the final-state part alone), 0.05 eV for C (1%; 10 molecules; 0.03 eV in the final-state part alone), 0.09 eV for Ti (3%; 3 molecules; 0.10 eV in the final-state part alone) and 0.03 eV for O (2%; 8 molecules; 0.05 eV in the final-state part alone). In tests on a few insulators and semiconductors, a line moved by 0.03 eV on average and 0.16 at most with the holes twice as far apart, at the same coverage (21 holes, in PBEsol); by 0.03 eV on average and 0.10 at most with a thicker slab (9 holes, in PBEsol); by 0.01 eV on average and 0.08 at most with a finer k-mesh (15 holes, in PBEsol); by 0.03 eV on average and 0.13 at most with a cutoff of 600 eV and exact projectors (9 holes, in r²SCAN). Between our thin slabs of one compound, the distance of the substrate's own lines from each other varies by up to about 0.4 eV (0.7 in SrTiO₃). No shift of a surface species from a free molecule was checked against measurements, and such a one also has the error of the face's vacuum level. The lines are for this coverage, and include the field of the species in the other cells. In three PBEsol tests outside metals, a quarter of the coverage moved a line by 0.14 to 0.37 eV, or 14 to 27% of the species' change to the vacuum level. A line also depends on its structure: bonds 0.02 Å shorter moved one molecule's Hf 4f by 0.22 eV.", "substrate": {"about": "Its own lines are of a hole on one atom near the clean slab's middle, which is only 4 Å under its outermost atoms, moved by their initial-state shifts to the mean of that element's atoms there.", "binding_energy_eV": {"Ti 2p3/2": {"r²SCAN": 463.75, "HSE06": 464.07, "PBEsol": 463.3}, "O 1s": {"r²SCAN": 536.06, "HSE06": 536.14, "PBEsol": 536.12}}, "standard_deviation_of_those_atoms'_levels_in_r²SCAN_eV": {"Ti": 0.2, "O": 0.26}, "electronic_permittivity_in_the_slab's_middle_in_r²SCAN": 6.2, "change_of_the_vacuum_level_from_the_clean_face's_in_r²SCAN_eV": -1.48}, "lines": [{"line": "Hf 4f7/2", "atom": "Hf1", "which_is": "Hf in C6H18HfN3, bonded to 3 N, and to 3 O of the surface", "atoms_like_it_with_itself": 1, "bond_lengths_ang": {"N": [2.04, 2.07, 2.29], "surface O": [2.12, 2.19, 2.29]}, "height_over_the_clean_face's_outermost_heavy_atom_ang": 1.1, "binding_energy_eV": {"r²SCAN": 21.66, "HSE06": 21.66, "PBEsol": 21.29}, "shifts": [{"from": "free Hf(NMe2)4's Hf bonded to 4 N", "eV": {"r²SCAN": 1.47, "HSE06": 1.47, "PBEsol": 1.37}, "initial-state_part_in_r²SCAN_eV": 2.62, "final-state_part_in_r²SCAN_eV": -1.15}], "in_r²SCAN": {"bader_charge_without_and_with_the_hole_e": [2.48, 2.52], "species'_gain_of_bader_electrons_with_the_hole": 0.37, "correction_for_the_hole's_images_already_included_eV": 3.04}}, {"line": "N 1s", "atom": "N2", "which_is": "N in C2H6N, bonded to 2 C, and to Ti of the surface", "atoms_like_it_with_itself": 1, "bond_lengths_ang": {"C": [1.45, 1.45], "surface Ti": [1.89]}, "height_over_the_clean_face's_outermost_heavy_atom_ang": 0.9, "binding_energy_eV": {"r²SCAN": 403.55, "HSE06": 403.63, "PBEsol": 403.68}, "shifts": [{"from": "free Hf(NMe2)4's N bonded to 2 C and Hf", "eV": {"r²SCAN": 0.59, "HSE06": 0.63, "PBEsol": 0.55}, "initial-state_part_in_r²SCAN_eV": 2.29, "final-state_part_in_r²SCAN_eV": -1.7}], "in_r²SCAN": {"bader_charge_without_and_with_the_hole_e": [-1.2, -1.18], "species'_gain_of_bader_electrons_with_the_hole": 0.42, "correction_for_the_hole's_images_already_included_eV": 2.89}}, {"line": "C 1s", "atom": "C3", "which_is": "C in C6H18HfN3, bonded to 3 H and N", "atoms_like_it_with_itself": 6, "bond_lengths_ang": {"H": [1.08, 1.09, 1.1], "N": [1.48]}, "height_over_the_clean_face's_outermost_heavy_atom_ang": 1.8, "binding_energy_eV": {"r²SCAN": 290.88, "HSE06": 290.92, "PBEsol": 290.8}, "shifts": [{"from": "free Hf(NMe2)4's C bonded to 3 H and N (the mean of 8 such atoms, at 290.92 eV in r²SCAN, which lie from 290.85 to 290.98)", "eV": {"r²SCAN": -0.04, "HSE06": -0.02, "PBEsol": -0.09}, "initial-state_part_in_r²SCAN_eV": 1.35, "final-state_part_in_r²SCAN_eV": -1.39}], "in_r²SCAN": {"bader_charge_without_and_with_the_hole_e": [0.33, -0.79], "species'_gain_of_bader_electrons_with_the_hole": 0.2, "range_of_the_like_atoms'_initial-state_shifts_from_this_one_eV": [-0.08, 0.33], "correction_for_the_hole's_images_already_included_eV": 3.04}}, {"line": "N 1s", "atom": "N4", "which_is": "N in C6H18HfN3, bonded to 2 C and Hf, and to Ti of the surface", "atoms_like_it_with_itself": 1, "bond_lengths_ang": {"C": [1.47, 1.48], "Hf": [2.29], "surface Ti": [2.12]}, "height_over_the_clean_face's_outermost_heavy_atom_ang": 1.0, "binding_energy_eV": {"r²SCAN": 403.91, "HSE06": 404.04, "PBEsol": 404.02}, "shifts": [{"from": "free Hf(NMe2)4's N bonded to 2 C and Hf", "eV": {"r²SCAN": 0.96, "HSE06": 1.04, "PBEsol": 0.89}, "initial-state_part_in_r²SCAN_eV": 2.47, "final-state_part_in_r²SCAN_eV": -1.51}], "in_r²SCAN": {"bader_charge_without_and_with_the_hole_e": [-1.28, -1.21], "species'_gain_of_bader_electrons_with_the_hole": 0.29, "correction_for_the_hole's_images_already_included_eV": 2.96}}, {"line": "N 1s", "atom": "N5", "which_is": "N in C6H18HfN3, bonded to 2 C and Hf", "atoms_like_it_with_itself": 1, "bond_lengths_ang": {"C": [1.45, 1.45], "Hf": [2.04]}, "height_over_the_clean_face's_outermost_heavy_atom_ang": 2.9, "binding_energy_eV": {"r²SCAN": 403.39, "HSE06": 403.42, "PBEsol": 403.55}, "shifts": [{"from": "free Hf(NMe2)4's N bonded to 2 C and Hf", "eV": {"r²SCAN": 0.44, "HSE06": 0.42, "PBEsol": 0.42}, "initial-state_part_in_r²SCAN_eV": 1.62, "final-state_part_in_r²SCAN_eV": -1.18}], "in_r²SCAN": {"bader_charge_without_and_with_the_hole_e": [-1.29, -1.2], "species'_gain_of_bader_electrons_with_the_hole": 0.26, "correction_for_the_hole's_images_already_included_eV": 3.24}}, {"line": "N 1s", "atom": "N6", "which_is": "N in C6H18HfN3, bonded to 2 C and Hf", "atoms_like_it_with_itself": 1, "bond_lengths_ang": {"C": [1.45, 1.47], "Hf": [2.07]}, "height_over_the_clean_face's_outermost_heavy_atom_ang": 1.5, "binding_energy_eV": {"r²SCAN": 403.57, "HSE06": 403.62, "PBEsol": 403.71}, "shifts": [{"from": "free Hf(NMe2)4's N bonded to 2 C and Hf", "eV": {"r²SCAN": 0.61, "HSE06": 0.61, "PBEsol": 0.58}, "initial-state_part_in_r²SCAN_eV": 2.01, "final-state_part_in_r²SCAN_eV": -1.4}], "in_r²SCAN": {"bader_charge_without_and_with_the_hole_e": [-1.3, -1.2], "species'_gain_of_bader_electrons_with_the_hole": 0.22, "correction_for_the_hole's_images_already_included_eV": 3.04}}, {"line": "C 1s", "atom": "C7", "which_is": "C in C2H6N, bonded to 3 H and N", "atoms_like_it_with_itself": 2, "bond_lengths_ang": {"H": [1.09, 1.1, 1.1], "N": [1.45]}, "height_over_the_clean_face's_outermost_heavy_atom_ang": 1.6, "binding_energy_eV": {"r²SCAN": 291.22, "HSE06": 291.26, "PBEsol": 291.15}, "shifts": [{"from": "free Hf(NMe2)4's C bonded to 3 H and N (the mean of 8 such atoms, at 290.92 eV in r²SCAN, which lie from 290.85 to 290.98)", "eV": {"r²SCAN": 0.31, "HSE06": 0.32, "PBEsol": 0.26}, "initial-state_part_in_r²SCAN_eV": 1.67, "final-state_part_in_r²SCAN_eV": -1.36}], "in_r²SCAN": {"bader_charge_without_and_with_the_hole_e": [0.34, -0.76], "species'_gain_of_bader_electrons_with_the_hole": 0.24, "correction_for_the_hole's_images_already_included_eV": 3.0}}, {"line": "Ti 2p3/2", "atom": "Ti8", "which_is": "surface Ti bonded to 5 O, and to N of the species", "atoms_like_it_with_itself": 1, "bond_lengths_ang": {"O": [1.95, 1.97, 1.97, 1.99, 2.3], "species N": [1.89]}, "height_over_the_clean_face's_outermost_heavy_atom_ang": -1.0, "doubt": "Its energy was slow to settle, probably as electrons drifted into a level that the hole pulls down. So every functional's value may include some or all of that transfer, and a measured line may be split, or lie higher. ", "binding_energy_eV": {"r²SCAN": 463.24, "HSE06": 463.49}, "shifts": [{"from": "the substrate's own line", "eV": {"r²SCAN": -0.51, "HSE06": -0.58, "PBEsol": -0.3}, "initial-state_part_in_r²SCAN_eV": -0.51, "final-state_part_in_r²SCAN_eV": 0.0}], "in_r²SCAN": {"bader_charge_without_and_with_the_hole_e": [2.24, 2.0], "correction_for_the_hole's_images_already_included_eV": 2.97}}, {"line": "Ti 2p3/2", "atom": "Ti9", "which_is": "surface Ti bonded to 5 O, and to N of the species", "atoms_like_it_with_itself": 1, "bond_lengths_ang": {"O": [1.91, 1.94, 1.94, 2.01, 2.08], "species N": [2.12]}, "height_over_the_clean_face's_outermost_heavy_atom_ang": -1.1, "doubt": "Its energy was slow to settle, probably as electrons drifted into a level that the hole pulls down. So every functional's value may include some or all of that transfer, and a measured line may be split, or lie higher. ", "binding_energy_eV": {"r²SCAN": 463.7, "HSE06": 464.13, "PBEsol": 463.36}, "shifts": [{"from": "the substrate's own line", "eV": {"r²SCAN": -0.05, "HSE06": 0.06, "PBEsol": 0.07}, "initial-state_part_in_r²SCAN_eV": 0.16, "final-state_part_in_r²SCAN_eV": -0.21}], "in_r²SCAN": {"bader_charge_without_and_with_the_hole_e": [2.3, 2.04], "correction_for_the_hole's_images_already_included_eV": 2.94}}, {"line": "O 1s", "atom": "O10", "which_is": "surface O bonded to 3 Ti, and to Hf of the species", "atoms_like_it_with_itself": 1, "bond_lengths_ang": {"Ti": [1.95, 2.01, 2.17], "species Hf": [2.29]}, "height_over_the_clean_face's_outermost_heavy_atom_ang": -1.1, "binding_energy_eV": {"r²SCAN": 536.29, "HSE06": 536.41, "PBEsol": 536.32}, "shifts": [{"from": "the substrate's own line", "eV": {"r²SCAN": 0.23, "HSE06": 0.27, "PBEsol": 0.2}, "initial-state_part_in_r²SCAN_eV": 0.07, "final-state_part_in_r²SCAN_eV": 0.16}], "in_r²SCAN": {"bader_charge_without_and_with_the_hole_e": [-1.26, -0.81], "correction_for_the_hole's_images_already_included_eV": 2.8}}, {"line": "O 1s", "atom": "O11", "which_is": "surface O bonded to 2 Ti, and to Hf of the species", "atoms_like_it_with_itself": 2, "bond_lengths_ang": {"Ti": [1.91, 2.01], "species Hf": [2.19]}, "height_over_the_clean_face's_outermost_heavy_atom_ang": 0.0, "binding_energy_eV": {"r²SCAN": 535.73, "HSE06": 535.79, "PBEsol": 535.82}, "shifts": [{"from": "the substrate's own line", "eV": {"r²SCAN": -0.32, "HSE06": -0.35, "PBEsol": -0.3}, "initial-state_part_in_r²SCAN_eV": -0.43, "final-state_part_in_r²SCAN_eV": 0.11}], "in_r²SCAN": {"bader_charge_without_and_with_the_hole_e": [-1.21, -0.78], "correction_for_the_hole's_images_already_included_eV": 2.83}}], "agreement_of_the_functionals": {"shifts_whose_sign_they_agree_on": 9, "shifts_whose_sign_they_disagree_on": 0, "other_shifts_within_0.1_eV_of_zero_in_one_or_more": 2, "their_mean_span": "0.09 eV, or 18% of the shifts' mean size"}, "clean_face's_top_atoms'_binding_energies_in_r²SCAN_eV": ["O bonded to 2 Ti, 0.0 Å deep: 535.33", "Ti bonded to 6 O, 1.1 Å deep: 463.20", "O bonded to 3 Ti, 1.1 Å deep: 536.12", "Ti bonded to 5 O, 1.4 Å deep: 463.79", "O bonded to 3 Ti, 2.6 Å deep: 535.43"], "structure": {"about": "In Å, with z along the outward normal. The atoms with lines are numbered, and the rest of the species and the slab's nearest atoms follow.", "cell_ang": [[10.972, 0.0, 0.0], [3.312, 10.46, 0.0], [0.0, 0.0, 25.0]], "atoms": ["Hf1 0.00 0.00 0.00", "N2 -1.61 4.68 -0.15", "C3 2.72 -1.51 0.68", "N4 2.26 -0.34 -0.10", "N5 -0.02 0.96 1.80", "N6 -0.39 -1.98 0.47", "C7 -2.74 4.10 0.55", "Ti8 -1.49 4.66 -2.03", "Ti9 2.40 -0.60 -2.20", "O10 0.39 -0.49 -2.20", "O11 0.45 1.83 -1.11", "C 2.98 0.81 0.48", "H 2.89 0.78 1.58", "H 4.06 0.75 0.25", "H 2.60 1.77 0.14", "H 3.81 -1.53 0.71", "H 2.38 -2.43 0.25", "H 2.35 -1.44 1.71", "C -0.82 5.59 0.65", "H -0.70 5.20 1.67", "H 0.19 5.69 0.23", "H -1.28 6.58 0.71", "H -3.62 4.76 0.52", "H -2.48 3.91 1.60", "H -3.01 3.14 0.11", "C 0.05 -3.33 0.80", "C -1.75 -1.82 1.02", "H 0.95 -3.62 0.27", "H -0.72 -4.07 0.53", "H 0.23 -3.42 1.88", "H -1.78 -2.18 2.05", "H -2.08 -0.77 1.04", "H -2.49 -2.36 0.43", "C -0.02 0.27 3.08", "C 0.14 2.39 2.00", "H -0.08 -0.81 2.94", "H 0.90 0.48 3.64", "H -0.86 0.58 3.71", "H 0.09 2.91 1.04", "H -0.65 2.78 2.65", "H 1.10 2.62 2.48", "Ti 1.65 2.89 -2.16", "O 4.31 -0.72 -2.16", "O 2.85 1.28 -2.30", "O 1.88 -2.47 -2.14", "Ti -0.04 -2.36 -2.48", "O -0.95 6.53 -2.23", "O -3.44 4.71 -2.27", "O 0.48 4.50 -2.17", "O -1.97 2.74 -2.25", "Ti -0.84 1.26 -2.55", "O 2.37 -0.62 -4.28", "O -1.80 0.27 -1.09", "O 1.92 -5.00 -1.09", "O -1.46 4.62 -4.33", "O 2.81 3.72 -1.07", "O 6.67 -1.47 -1.06", "O -3.34 7.17 -1.11", "O 0.44 2.05 -3.66", "O -1.96 -2.25 -2.23", "O -0.49 -4.22 -2.17", "O -0.02 -2.37 -4.28", "Ti -3.88 2.90 -2.57", "O -1.97 0.26 -3.65", "Ti 4.76 1.12 -2.56"]}, "run_times": ["the ground state of a slab in VASP, in PBEsol and then r²SCAN, with its answer to a field (163 atoms): 2,114 s on 16 vCPUs (AMD EPYC).", "the ground state of a slab in VASP, in PBEsol and then r²SCAN and then HSE06 (163 atoms): 5,529 s on 16 vCPUs (AMD EPYC).", "a core hole of a slab in VASP, in PBEsol and then r²SCAN, 11 runs (163 atoms): 740 to 1,432 s each on 16 vCPUs (AMD EPYC, Intel Xeon).", "a core hole of a slab in VASP, in PBEsol and then r²SCAN and then HSE06, 11 runs (163 atoms): 2,820 to 5,582 s each on 16 vCPUs (AMD EPYC, Intel Xeon)."]}